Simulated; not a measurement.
{"formula": "FePt3", "space_group": "Pm-3m", "property": "dilute substitutional solute", "of": {"solute": "Cu"}, "method": {"name": "r²SCAN supercell, relaxed in a fixed cell and corrected for its strain", "program": "dft", "known_error": "In pure non-magnetic metals, plain r²SCAN missed 22 measured heats of solution by 0.13 eV on average and up to 0.5, 32 changes of volume by 0.6 Å³ and up to 3.8, with transition metals' the worst, and 18 bindings with a vacancy by 0.07 eV and up to 0.2, and all three heats at saturation were 0.3 to 0.7 eV too high; no compound was checked; no magnet was checked in this functional."}, "notes": ["One atom of Cu took the place of one of Fe or Pt in an antiferromagnetic supercell of 64 atoms that repeats every 11.0 Å, and the atoms were relaxed in the fixed cell. Each of three unlike sites was calculated.", "The values leave out spin–orbit coupling.", "The remaining notes are on the crystal's structure and ground state.", "A non-collinear magnetic order, of which none was calculated, may be lower.", "r²SCAN can give a metal moments that are too large, or that the real one lacks, and can choose the wrong order."], "caution": "The crystal's structure or ground state is in some doubt; see the notes after the results.", "values": {"replaces": "Fe", "heat_of_solution_from_its_element_eV": -0.3, "chemical_potential_of_the_replaced_atom_for_that_heat_from_its_element_eV": -0.96, "heat_of_solution_at_saturation_eV": 0.06, "change_of_volume_Å3_per_solute_atom": -1.1}, "structure": {"cell": {"a": 3.884}, "sites": [["Fe", "1a", 0, 0, 0], ["Pt", "3c", 0, 0.5, 0.5]], "relaxed_in": "r²SCAN", "starting_structure": "a measured one from the Crystallography Open Database"}, "ground_state": {"method": "r²SCAN", "program": "dft", "energy_above_hull_meV_per_atom": 0, "magnetic_order": "antiferromagnetic"}, "notes_on_the_results": {"notes": ["Its heat of solution on Fe is −0.30 eV, counted from fcc Cu (space group Fm-3m), so dissolving it gives off heat. That is for the growth of the host that favours the solute most, with a chemical potential, counted from the element at 0 K, of −0.96 eV for Fe, in equilibrium with solid FePt₅ from OQMD. The heat would be −0.19 eV on Pt and −0.11 eV on Pt, in the growth that favours each. So those differences needn't be site preferences. The Cu prefers the site of Fe to that of Pt by 0.30 eV where the host is grown poorest in Fe, and the site of Pt to that of Fe by 0.47 eV where it is poorest in Pt. At saturation the heat on Fe is 0.06 eV, with chemical potentials, counted from the elements at 0 K, of −0.25 eV for Cu and −0.85 eV for Fe, in equilibrium with solid FePt₆Cu from Alexandria. That heat depends on how stable solid FePt₆Cu really is, for which only a predicted structure was used. The higher the heat at saturation, the less dissolves.", "With the Cu on Fe, relaxing moves the nearest atoms: 12 Pt by 0.01 Å outwards. The Cu stays on the site, and as nearest neighbours has 12 Pt at 2.75 Å. By the cell's stress and the host's bulk modulus, each atom of Cu would shrink the crystal by 1.1 Å³, or 7% of a mean atom's volume. The Cu itself has next to no moment. The cell has a net moment of 5.13 μB.", "On Pt the Cu would change the volume by −3.2 Å³, and has 8 Pt at 2.69 Å and 4 Fe at 2.76 Å. On Pt it would change the volume by −3.0 Å³, and has 8 Pt at 2.70 Å and 4 Fe at 2.75 Å.", "No site between the atoms was calculated. Each cell was relaxed again after the Cu had been pushed 0.3 Å off its place, so that no symmetry could hold it. That gained no more than 0.02 eV. A lower form may still have been missed. Zero-point motion and the entropy of vibrations are left out.", "The remaining notes are on the crystal's structure and ground state.", "Learned potentials relaxed some other structures of this formula and put them higher, and DFT didn't calculate them, so one may still be lower.", "In its magnetic order, a distortion strains the crystal by up to 0.8%, which is averaged out in the structure that is given."]}, "run_times": {"this_property": ["Choice of a supercell: 3 s on 16 vCPUs (AMD EPYC).", "r²SCAN single point (8 atoms, 1,152 k-points, spin-polarised): 12 s on 16 vCPUs (AMD EPYC).", "r²SCAN single point, 11 runs (spin-polarised): from 12 s (8 atoms, 1,152 k-points) to 4.7 min (64 atoms, 144 k-points) on 16 vCPUs (AMD EPYC), summing to 14 min.", "r²SCAN relaxation in a fixed cell, 9 runs (64 atoms, 16 k-points, spin-polarised): from 35 s (4 steps) to 3.9 min (5 steps) on 16 vCPUs (AMD EPYC), summing to 15 min.", "Together these used 7.8 vCPU-hours.", "Its runs, timed or not, include those on the perfect crystal, but not any shared ones behind its elements' energies and its competing phases."]}}